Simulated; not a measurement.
{"series": "Quadrupole couplings: added H atoms in amorphous In–Ga–Zn oxides in which Zn is 2/3 of the cations", "what_changes": "how much of the rest is Ga, in place of In, and the rate of cooling where the members' names differ in it", "about": "These values are gathered from the members' own records, and the series may have further members that aren't given here. A pair of members is compared in the methods that have both. The methods disagree on it if two put it in opposite orders, each by more than any stated margin, and it's otherwise too close to tell if one is within that margin. Signs are counted likewise. A percentage is null where the mean size is within the margin. Agreement between methods doesn't show that they're right.", "quantities": [{"quantity": "the mean over a film of the size of ²H's C_Q at a hydroxyl's H at charge +1, in MHz", "methods_and_checks": ["Plane-wave PAW DFT in VASP 6.6.1, with the potentials In_d, Ga_d_GW, Zn, O and H, at 450 eV, in a periodic amorphous cell of about 72 metal atoms, made self-consistent at the one k-point (¼, ¼, ¼). Each run begins with a rough one in PBEsol, which in a charged cell gives a BRMIX warning, as it starts from neutral atoms. Every run is a single point at a structure that r²SCAN relaxed in our DFT code, in a cell that a learned potential had quenched. A defect's structure is a minimum from a search about one site. It needn't be the lowest there, nor its charge the stable one. The cell has one defect for about 100 O, and a uniform background cancels any charge. Its O are matched to the perfect film's by the least movement, which also names any vacant site, and a distance from the defect is from the nearest of that site and its H. r²SCAN and LAK are meta-GGAs, and HSE06 is a screened hybrid. A quadrupole coupling, as NMR sees it, is C_Q = eQV_zz/h, where V_zz is the largest principal value in size of the electric field gradient at the nucleus, with the atoms at rest and no spin. η is that tensor's asymmetry, from 0 to 1, and near 1 the sign of C_Q means little. Q is 2.85783 for ²H, −25.58 for ¹⁷O, 772 for ¹¹⁵In, 107 for ⁷¹Ga and 122 for ⁶⁷Zn, in mb (Pyykkö, Mol. Phys. 116, 1328, 2018), the last good to 8%. The cores are frozen, so their polarisation is left out. The atoms described are any H, any hydroxyl's O, the nearest metal to any H on metal and, where electrons are trapped, the nearby metal or pair of metals whose spheres gain most s electrons in r²SCAN. Beside an H, those must also match the metals that hold the electrons in our DFT code. If that leaves no O or no metal, the most changed one is added, which is that within 4 Å whose 1s level the defect moves most, up or down. In, Ga and Zn count as bonded to O within 2.65, 2.35 and 2.5 Å, and to H within 2.45, 2.2 and 2.25, and H to O within 1.3. Against PySCF's r²SCAN with all electrons in 11 small molecules, the gradients at In, Ga and Zn were on average 10 to 12% too small with the usual potentials, and 2 to 4% with semicore ones, which free the next s and p shells. With either they were about 4% too small at O, and 3% too large at H. In four cells of amorphous InGaZnO₄, semicore potentials raised In's by 10%, Ga's by 9% and Zn's by 4%. No value here is corrected for that. In five defects' cells with the usual potentials, a cutoff of 600 eV or four k-points moved an element's in r²SCAN by under 1% on average. No larger cell was tried, and no second code has repeated a film. Against seven measured couplings of Zn, Ga and O in crystalline oxides and hydroxides, r²SCAN's median miss was 20%, which misses our bar of 15%, LAK's 20% and HSE06's 18%. r²SCAN's were 20 to 26% too small at three Ga, 43% at the one Zn, and up to 17% too large at three O. With semicore potentials, which we tried afterwards, its median miss was 18%. We found none at In or H, or in a film. Sites with no such form, which can be most of them, give no value. Two sites that lead to one form count once, and a quantity is over those that have it in all its methods. The methods share their atoms, so they can agree on a difference that is only the sample's scatter."], "members": [{"member": "In:Ga:Zn = 1:0:2, cooled at 10 K/ps", "note": "Over 27 values, with a standard error of about 0.012. In 4, the form lies over another that a wider search found at its site. In 1, the form relaxes to another structure in HSE06. In 5, the form leaves a lasting rearrangement of the film.", "r²SCAN": 0.227, "LAK": 0.225, "HSE06": 0.228}, {"member": "In:Ga:Zn = 1:1:4, cooled at 10 K/ps", "note": "Over 23 values, with a standard error of about 0.008. In 12, the form leaves a lasting rearrangement of the film. In 1, the form lies over another that a wider search found at its site.", "r²SCAN": 0.225, "LAK": 0.224, "HSE06": 0.226}, {"member": "In:Ga:Zn = 0:1:2, cooled at 30 K/ps", "note": "Over 27 values, with a standard error of about 0.009. In 14, the form leaves a lasting rearrangement of the film. In 1, the form lies over another that a wider search found at its site.", "r²SCAN": 0.236, "LAK": 0.235, "HSE06": 0.237}], "agreement": {"margin": 0.018, "all methods": {"on_each_member's_sign": {"agree": 3, "disagree": 0}, "on_each_pair's_order": {"agree": 0, "disagree": 0, "too_close_to_tell": 3}}, "LAK against r²SCAN": {"on_each_member's_sign": {"agree": 3, "disagree": 0}, "on_each_pair's_order": {"agree": 0, "disagree": 0, "too_close_to_tell": 3}, "mean_difference": -0.00133, "mean_absolute_difference_as_percent_of_the_mean_size": 0.6, "mean_absolute_difference_in_changes_between_members_as_percent_of_their_mean_size": null}, "HSE06 against r²SCAN": {"on_each_member's_sign": {"agree": 3, "disagree": 0}, "on_each_pair's_order": {"agree": 0, "disagree": 0, "too_close_to_tell": 3}, "mean_difference": 0.001, "mean_absolute_difference_as_percent_of_the_mean_size": 0.4, "mean_absolute_difference_in_changes_between_members_as_percent_of_their_mean_size": null}}}, {"quantity": "the mean over a film of the size of ²H's C_Q at a hydroxyl's H at charge −1 (with two electrons trapped on metals), in MHz", "methods_and_checks": ["Plane-wave PAW DFT in VASP 6.6.1, with the potentials In_d, Ga_d_GW, Zn, O and H, at 450 eV, in a periodic amorphous cell of about 72 metal atoms, made self-consistent at the one k-point (¼, ¼, ¼). Each run begins with a rough one in PBEsol, which in a charged cell gives a BRMIX warning, as it starts from neutral atoms. Every run is a single point at a structure that r²SCAN relaxed in our DFT code, in a cell that a learned potential had quenched. A defect's structure is a minimum from a search about one site. It needn't be the lowest there, nor its charge the stable one. The cell has one defect for about 100 O, and a uniform background cancels any charge. Its O are matched to the perfect film's by the least movement, which also names any vacant site, and a distance from the defect is from the nearest of that site and its H. r²SCAN and LAK are meta-GGAs, and HSE06 is a screened hybrid. A quadrupole coupling, as NMR sees it, is C_Q = eQV_zz/h, where V_zz is the largest principal value in size of the electric field gradient at the nucleus, with the atoms at rest and no spin. η is that tensor's asymmetry, from 0 to 1, and near 1 the sign of C_Q means little. Q is 2.85783 for ²H, −25.58 for ¹⁷O, 772 for ¹¹⁵In, 107 for ⁷¹Ga and 122 for ⁶⁷Zn, in mb (Pyykkö, Mol. Phys. 116, 1328, 2018), the last good to 8%. The cores are frozen, so their polarisation is left out. The atoms described are any H, any hydroxyl's O, the nearest metal to any H on metal and, where electrons are trapped, the nearby metal or pair of metals whose spheres gain most s electrons in r²SCAN. Beside an H, those must also match the metals that hold the electrons in our DFT code. If that leaves no O or no metal, the most changed one is added, which is that within 4 Å whose 1s level the defect moves most, up or down. In, Ga and Zn count as bonded to O within 2.65, 2.35 and 2.5 Å, and to H within 2.45, 2.2 and 2.25, and H to O within 1.3. Against PySCF's r²SCAN with all electrons in 11 small molecules, the gradients at In, Ga and Zn were on average 10 to 12% too small with the usual potentials, and 2 to 4% with semicore ones, which free the next s and p shells. With either they were about 4% too small at O, and 3% too large at H. In four cells of amorphous InGaZnO₄, semicore potentials raised In's by 10%, Ga's by 9% and Zn's by 4%. No value here is corrected for that. In five defects' cells with the usual potentials, a cutoff of 600 eV or four k-points moved an element's in r²SCAN by under 1% on average. No larger cell was tried, and no second code has repeated a film. Against seven measured couplings of Zn, Ga and O in crystalline oxides and hydroxides, r²SCAN's median miss was 20%, which misses our bar of 15%, LAK's 20% and HSE06's 18%. r²SCAN's were 20 to 26% too small at three Ga, 43% at the one Zn, and up to 17% too large at three O. With semicore potentials, which we tried afterwards, its median miss was 18%. We found none at In or H, or in a film. Sites with no such form, which can be most of them, give no value. Two sites that lead to one form count once, and a quantity is over those that have it in all its methods. The methods share their atoms, so they can agree on a difference that is only the sample's scatter."], "members": [{"member": "In:Ga:Zn = 1:0:2, cooled at 10 K/ps", "note": "Over 29 values, with a standard error of about 0.009. In 24, the form is shallow in r²SCAN, and may ionise in a larger cell. In 7, the form lies over another that a wider search found at its site. In 29, the form is of a sort that in HSE06 is almost never as stable as charge +1, except in Ga-rich films with no In. In 17, the form leaves a lasting rearrangement of the film.", "r²SCAN": 0.247, "LAK": 0.246, "HSE06": 0.248}, {"member": "In:Ga:Zn = 1:1:4, cooled at 10 K/ps", "note": "Over 26 values, with a standard error of about 0.010. In 16, the form is shallow in r²SCAN, and may ionise in a larger cell. In 26, the form is of a sort that in HSE06 is almost never as stable as charge +1, except in Ga-rich films with no In. In 13, the form leaves a lasting rearrangement of the film. In 4, the form lies over another that a wider search found at its site. In 2, the form relaxes to another structure in HSE06.", "r²SCAN": 0.24, "LAK": 0.238, "HSE06": 0.241}, {"member": "In:Ga:Zn = 0:1:2, cooled at 30 K/ps", "note": "Over 32 values, with a standard error of about 0.010. In 32, the form is of a sort that in HSE06 is almost never as stable as charge +1, except in Ga-rich films with no In. In 17, the form leaves a lasting rearrangement of the film. In 10, the form lies over another that a wider search found at its site. In 7, the form is shallow in r²SCAN, and may ionise in a larger cell. In 1, the form relaxes to another structure in HSE06.", "r²SCAN": 0.239, "LAK": 0.238, "HSE06": 0.24}], "agreement": {"margin": 0.014, "all methods": {"on_each_member's_sign": {"agree": 3, "disagree": 0}, "on_each_pair's_order": {"agree": 0, "disagree": 0, "too_close_to_tell": 3}}, "LAK against r²SCAN": {"on_each_member's_sign": {"agree": 3, "disagree": 0}, "on_each_pair's_order": {"agree": 0, "disagree": 0, "too_close_to_tell": 3}, "mean_difference": -0.00133, "mean_absolute_difference_as_percent_of_the_mean_size": 0.6, "mean_absolute_difference_in_changes_between_members_as_percent_of_their_mean_size": null}, "HSE06 against r²SCAN": {"on_each_member's_sign": {"agree": 3, "disagree": 0}, "on_each_pair's_order": {"agree": 0, "disagree": 0, "too_close_to_tell": 3}, "mean_difference": 0.001, "mean_absolute_difference_as_percent_of_the_mean_size": 0.4, "mean_absolute_difference_in_changes_between_members_as_percent_of_their_mean_size": null}}}, {"quantity": "the mean over a film of the size of ²H's C_Q at an H on metal at charge −1, in MHz", "methods_and_checks": ["Plane-wave PAW DFT in VASP 6.6.1, with the potentials In_d, Ga_d_GW, Zn, O and H, at 450 eV, in a periodic amorphous cell of about 72 metal atoms, made self-consistent at the one k-point (¼, ¼, ¼). Each run begins with a rough one in PBEsol, which in a charged cell gives a BRMIX warning, as it starts from neutral atoms. Every run is a single point at a structure that r²SCAN relaxed in our DFT code, in a cell that a learned potential had quenched. A defect's structure is a minimum from a search about one site. It needn't be the lowest there, nor its charge the stable one. The cell has one defect for about 100 O, and a uniform background cancels any charge. Its O are matched to the perfect film's by the least movement, which also names any vacant site, and a distance from the defect is from the nearest of that site and its H. r²SCAN and LAK are meta-GGAs, and HSE06 is a screened hybrid. A quadrupole coupling, as NMR sees it, is C_Q = eQV_zz/h, where V_zz is the largest principal value in size of the electric field gradient at the nucleus, with the atoms at rest and no spin. η is that tensor's asymmetry, from 0 to 1, and near 1 the sign of C_Q means little. Q is 2.85783 for ²H, −25.58 for ¹⁷O, 772 for ¹¹⁵In, 107 for ⁷¹Ga and 122 for ⁶⁷Zn, in mb (Pyykkö, Mol. Phys. 116, 1328, 2018), the last good to 8%. The cores are frozen, so their polarisation is left out. The atoms described are any H, any hydroxyl's O, the nearest metal to any H on metal and, where electrons are trapped, the nearby metal or pair of metals whose spheres gain most s electrons in r²SCAN. Beside an H, those must also match the metals that hold the electrons in our DFT code. If that leaves no O or no metal, the most changed one is added, which is that within 4 Å whose 1s level the defect moves most, up or down. In, Ga and Zn count as bonded to O within 2.65, 2.35 and 2.5 Å, and to H within 2.45, 2.2 and 2.25, and H to O within 1.3. Against PySCF's r²SCAN with all electrons in 11 small molecules, the gradients at In, Ga and Zn were on average 10 to 12% too small with the usual potentials, and 2 to 4% with semicore ones, which free the next s and p shells. With either they were about 4% too small at O, and 3% too large at H. In four cells of amorphous InGaZnO₄, semicore potentials raised In's by 10%, Ga's by 9% and Zn's by 4%. No value here is corrected for that. In five defects' cells with the usual potentials, a cutoff of 600 eV or four k-points moved an element's in r²SCAN by under 1% on average. No larger cell was tried, and no second code has repeated a film. Against seven measured couplings of Zn, Ga and O in crystalline oxides and hydroxides, r²SCAN's median miss was 20%, which misses our bar of 15%, LAK's 20% and HSE06's 18%. r²SCAN's were 20 to 26% too small at three Ga, 43% at the one Zn, and up to 17% too large at three O. With semicore potentials, which we tried afterwards, its median miss was 18%. We found none at In or H, or in a film. Sites with no such form, which can be most of them, give no value. Two sites that lead to one form count once, and a quantity is over those that have it in all its methods. The methods share their atoms, so they can agree on a difference that is only the sample's scatter."], "members": [{"member": "In:Ga:Zn = 1:0:2, cooled at 10 K/ps", "note": "Over 28 values, with a standard error of about 0.003. In 8, the form leaves a lasting rearrangement of the film. In 28, the form is of a sort that usually isn't the lowest at this charge. In 2, the form is shallow in r²SCAN, and may ionise in a larger cell. In 2, the form relaxes to another structure in HSE06.", "r²SCAN": 0.053, "LAK": 0.055, "HSE06": 0.054}, {"member": "In:Ga:Zn = 1:1:4, cooled at 10 K/ps", "note": "Over 24 values, with a standard error of about 0.003. In 24, the form is of a sort that usually isn't the lowest at this charge. In 7, the form leaves a lasting rearrangement of the film.", "r²SCAN": 0.057, "LAK": 0.059, "HSE06": 0.059}, {"member": "In:Ga:Zn = 0:1:2, cooled at 30 K/ps", "note": "Over 29 values, with a standard error of about 0.002. In 29, the form is of a sort that usually isn't the lowest at this charge. In 13, the form leaves a lasting rearrangement of the film. In 1, the form lies over another that a wider search found at its site.", "r²SCAN": 0.064, "LAK": 0.066, "HSE06": 0.066}], "agreement": {"margin": 0.005, "all methods": {"on_each_member's_sign": {"agree": 3, "disagree": 0}, "on_each_pair's_order": {"agree": 2, "disagree": 0, "too_close_to_tell": 1}}, "LAK against r²SCAN": {"on_each_member's_sign": {"agree": 3, "disagree": 0}, "on_each_pair's_order": {"agree": 2, "disagree": 0, "too_close_to_tell": 1}, "mean_difference": 0.002, "mean_absolute_difference_as_percent_of_the_mean_size": 3.4, "mean_absolute_difference_in_changes_between_members_as_percent_of_their_mean_size": 0.0}, "HSE06 against r²SCAN": {"on_each_member's_sign": {"agree": 3, "disagree": 0}, "on_each_pair's_order": {"agree": 2, "disagree": 0, "too_close_to_tell": 1}, "mean_difference": 0.00167, "mean_absolute_difference_as_percent_of_the_mean_size": 2.9, "mean_absolute_difference_in_changes_between_members_as_percent_of_their_mean_size": 9.1}}}, {"quantity": "the mean over a film of the size of ¹¹⁵In's C_Q at a metal with a share of the trapped electrons at charge −1 (with two electrons trapped on metals), in MHz", "methods_and_checks": ["Plane-wave PAW DFT in VASP 6.6.1, with the potentials In_d, Ga_d_GW, Zn, O and H, at 450 eV, in a periodic amorphous cell of about 72 metal atoms, made self-consistent at the one k-point (¼, ¼, ¼). Each run begins with a rough one in PBEsol, which in a charged cell gives a BRMIX warning, as it starts from neutral atoms. Every run is a single point at a structure that r²SCAN relaxed in our DFT code, in a cell that a learned potential had quenched. A defect's structure is a minimum from a search about one site. It needn't be the lowest there, nor its charge the stable one. The cell has one defect for about 100 O, and a uniform background cancels any charge. Its O are matched to the perfect film's by the least movement, which also names any vacant site, and a distance from the defect is from the nearest of that site and its H. r²SCAN and LAK are meta-GGAs, and HSE06 is a screened hybrid. A quadrupole coupling, as NMR sees it, is C_Q = eQV_zz/h, where V_zz is the largest principal value in size of the electric field gradient at the nucleus, with the atoms at rest and no spin. η is that tensor's asymmetry, from 0 to 1, and near 1 the sign of C_Q means little. Q is 2.85783 for ²H, −25.58 for ¹⁷O, 772 for ¹¹⁵In, 107 for ⁷¹Ga and 122 for ⁶⁷Zn, in mb (Pyykkö, Mol. Phys. 116, 1328, 2018), the last good to 8%. The cores are frozen, so their polarisation is left out. The atoms described are any H, any hydroxyl's O, the nearest metal to any H on metal and, where electrons are trapped, the nearby metal or pair of metals whose spheres gain most s electrons in r²SCAN. Beside an H, those must also match the metals that hold the electrons in our DFT code. If that leaves no O or no metal, the most changed one is added, which is that within 4 Å whose 1s level the defect moves most, up or down. In, Ga and Zn count as bonded to O within 2.65, 2.35 and 2.5 Å, and to H within 2.45, 2.2 and 2.25, and H to O within 1.3. Against PySCF's r²SCAN with all electrons in 11 small molecules, the gradients at In, Ga and Zn were on average 10 to 12% too small with the usual potentials, and 2 to 4% with semicore ones, which free the next s and p shells. With either they were about 4% too small at O, and 3% too large at H. In four cells of amorphous InGaZnO₄, semicore potentials raised In's by 10%, Ga's by 9% and Zn's by 4%. No value here is corrected for that. In five defects' cells with the usual potentials, a cutoff of 600 eV or four k-points moved an element's in r²SCAN by under 1% on average. No larger cell was tried, and no second code has repeated a film. Against seven measured couplings of Zn, Ga and O in crystalline oxides and hydroxides, r²SCAN's median miss was 20%, which misses our bar of 15%, LAK's 20% and HSE06's 18%. r²SCAN's were 20 to 26% too small at three Ga, 43% at the one Zn, and up to 17% too large at three O. With semicore potentials, which we tried afterwards, its median miss was 18%. We found none at In or H, or in a film. Sites with no such form, which can be most of them, give no value. Two sites that lead to one form count once, and a quantity is over those that have it in all its methods. The methods share their atoms, so they can agree on a difference that is only the sample's scatter."], "members": [{"member": "In:Ga:Zn = 1:0:2, cooled at 10 K/ps", "note": "Over 32 values, with a standard error of about 18. In 27, the form is shallow in r²SCAN, and may ionise in a larger cell. In 7, the form lies over another that a wider search found at its site. In 32, the form is of a sort that in HSE06 is almost never as stable as charge +1, except in Ga-rich films with no In. In 18, the form leaves a lasting rearrangement of the film.", "r²SCAN": 274.0, "LAK": 285.0, "HSE06": 293.0}, {"member": "In:Ga:Zn = 1:1:4, cooled at 10 K/ps", "note": "Over 26 values, with a standard error of about 19. In 12, the form is shallow in r²SCAN, and may ionise in a larger cell. In 26, the form is of a sort that in HSE06 is almost never as stable as charge +1, except in Ga-rich films with no In. In 13, the form leaves a lasting rearrangement of the film. In 5, the form lies over another that a wider search found at its site. In 1, the form relaxes to another structure in HSE06.", "r²SCAN": 297.0, "LAK": 306.0, "HSE06": 318.0}], "agreement": {"margin": 27.0, "all methods": {"on_each_member's_sign": {"agree": 2, "disagree": 0}, "on_each_pair's_order": {"agree": 0, "disagree": 0, "too_close_to_tell": 1}}, "LAK against r²SCAN": {"on_each_member's_sign": {"agree": 2, "disagree": 0}, "on_each_pair's_order": {"agree": 0, "disagree": 0, "too_close_to_tell": 1}, "mean_absolute_difference_in_changes_between_members_as_percent_of_their_mean_size": null}, "HSE06 against r²SCAN": {"on_each_member's_sign": {"agree": 2, "disagree": 0}, "on_each_pair's_order": {"agree": 0, "disagree": 0, "too_close_to_tell": 1}, "mean_difference": 20.0, "mean_absolute_difference_as_percent_of_the_mean_size": 7.0, "mean_absolute_difference_in_changes_between_members_as_percent_of_their_mean_size": null}}}, {"quantity": "the mean over a film of the size of ¹¹⁵In's C_Q at the most changed metal within 4 Å at charge +1, in MHz", "methods_and_checks": ["Plane-wave PAW DFT in VASP 6.6.1, with the potentials In_d, Ga_d_GW, Zn, O and H, at 450 eV, in a periodic amorphous cell of about 72 metal atoms, made self-consistent at the one k-point (¼, ¼, ¼). Each run begins with a rough one in PBEsol, which in a charged cell gives a BRMIX warning, as it starts from neutral atoms. Every run is a single point at a structure that r²SCAN relaxed in our DFT code, in a cell that a learned potential had quenched. A defect's structure is a minimum from a search about one site. It needn't be the lowest there, nor its charge the stable one. The cell has one defect for about 100 O, and a uniform background cancels any charge. Its O are matched to the perfect film's by the least movement, which also names any vacant site, and a distance from the defect is from the nearest of that site and its H. r²SCAN and LAK are meta-GGAs, and HSE06 is a screened hybrid. A quadrupole coupling, as NMR sees it, is C_Q = eQV_zz/h, where V_zz is the largest principal value in size of the electric field gradient at the nucleus, with the atoms at rest and no spin. η is that tensor's asymmetry, from 0 to 1, and near 1 the sign of C_Q means little. Q is 2.85783 for ²H, −25.58 for ¹⁷O, 772 for ¹¹⁵In, 107 for ⁷¹Ga and 122 for ⁶⁷Zn, in mb (Pyykkö, Mol. Phys. 116, 1328, 2018), the last good to 8%. The cores are frozen, so their polarisation is left out. The atoms described are any H, any hydroxyl's O, the nearest metal to any H on metal and, where electrons are trapped, the nearby metal or pair of metals whose spheres gain most s electrons in r²SCAN. Beside an H, those must also match the metals that hold the electrons in our DFT code. If that leaves no O or no metal, the most changed one is added, which is that within 4 Å whose 1s level the defect moves most, up or down. In, Ga and Zn count as bonded to O within 2.65, 2.35 and 2.5 Å, and to H within 2.45, 2.2 and 2.25, and H to O within 1.3. Against PySCF's r²SCAN with all electrons in 11 small molecules, the gradients at In, Ga and Zn were on average 10 to 12% too small with the usual potentials, and 2 to 4% with semicore ones, which free the next s and p shells. With either they were about 4% too small at O, and 3% too large at H. In four cells of amorphous InGaZnO₄, semicore potentials raised In's by 10%, Ga's by 9% and Zn's by 4%. No value here is corrected for that. In five defects' cells with the usual potentials, a cutoff of 600 eV or four k-points moved an element's in r²SCAN by under 1% on average. No larger cell was tried, and no second code has repeated a film. Against seven measured couplings of Zn, Ga and O in crystalline oxides and hydroxides, r²SCAN's median miss was 20%, which misses our bar of 15%, LAK's 20% and HSE06's 18%. r²SCAN's were 20 to 26% too small at three Ga, 43% at the one Zn, and up to 17% too large at three O. With semicore potentials, which we tried afterwards, its median miss was 18%. We found none at In or H, or in a film. Sites with no such form, which can be most of them, give no value. Two sites that lead to one form count once, and a quantity is over those that have it in all its methods. The methods share their atoms, so they can agree on a difference that is only the sample's scatter."], "members": [{"member": "In:Ga:Zn = 1:0:2, cooled at 10 K/ps", "note": "Over 6 values, with a standard error of about 29. In 1, the form lies over another that a wider search found at its site. In 2, the form leaves a lasting rearrangement of the film.", "r²SCAN": 205.0, "LAK": 204.0, "HSE06": 217.0}, {"member": "In:Ga:Zn = 1:1:4, cooled at 10 K/ps", "note": "Over 5 values, with a standard error of about 25. In 5, the form leaves a lasting rearrangement of the film.", "r²SCAN": 274.0, "LAK": 271.0, "HSE06": 287.0}], "agreement": {"margin": 40.0, "all methods": {"on_each_member's_sign": {"agree": 2, "disagree": 0}, "on_each_pair's_order": {"agree": 1, "disagree": 0}}, "LAK against r²SCAN": {"on_each_member's_sign": {"agree": 2, "disagree": 0}, "on_each_pair's_order": {"agree": 1, "disagree": 0}, "mean_difference": -2.0, "mean_absolute_difference_as_percent_of_the_mean_size": 0.8, "mean_absolute_difference_in_changes_between_members_as_percent_of_their_mean_size": 2.9}, "HSE06 against r²SCAN": {"on_each_member's_sign": {"agree": 2, "disagree": 0}, "on_each_pair's_order": {"agree": 1, "disagree": 0}, "mean_difference": 12.5, "mean_absolute_difference_as_percent_of_the_mean_size": 5.2, "mean_absolute_difference_in_changes_between_members_as_percent_of_their_mean_size": 1.4}}}, {"quantity": "the mean over a film of the size of ¹⁷O's C_Q at a hydroxyl's O at charge +1, in MHz", "methods_and_checks": ["Plane-wave PAW DFT in VASP 6.6.1, with the potentials In_d, Ga_d_GW, Zn, O and H, at 450 eV, in a periodic amorphous cell of about 72 metal atoms, made self-consistent at the one k-point (¼, ¼, ¼). Each run begins with a rough one in PBEsol, which in a charged cell gives a BRMIX warning, as it starts from neutral atoms. Every run is a single point at a structure that r²SCAN relaxed in our DFT code, in a cell that a learned potential had quenched. A defect's structure is a minimum from a search about one site. It needn't be the lowest there, nor its charge the stable one. The cell has one defect for about 100 O, and a uniform background cancels any charge. Its O are matched to the perfect film's by the least movement, which also names any vacant site, and a distance from the defect is from the nearest of that site and its H. r²SCAN and LAK are meta-GGAs, and HSE06 is a screened hybrid. A quadrupole coupling, as NMR sees it, is C_Q = eQV_zz/h, where V_zz is the largest principal value in size of the electric field gradient at the nucleus, with the atoms at rest and no spin. η is that tensor's asymmetry, from 0 to 1, and near 1 the sign of C_Q means little. Q is 2.85783 for ²H, −25.58 for ¹⁷O, 772 for ¹¹⁵In, 107 for ⁷¹Ga and 122 for ⁶⁷Zn, in mb (Pyykkö, Mol. Phys. 116, 1328, 2018), the last good to 8%. The cores are frozen, so their polarisation is left out. The atoms described are any H, any hydroxyl's O, the nearest metal to any H on metal and, where electrons are trapped, the nearby metal or pair of metals whose spheres gain most s electrons in r²SCAN. Beside an H, those must also match the metals that hold the electrons in our DFT code. If that leaves no O or no metal, the most changed one is added, which is that within 4 Å whose 1s level the defect moves most, up or down. In, Ga and Zn count as bonded to O within 2.65, 2.35 and 2.5 Å, and to H within 2.45, 2.2 and 2.25, and H to O within 1.3. Against PySCF's r²SCAN with all electrons in 11 small molecules, the gradients at In, Ga and Zn were on average 10 to 12% too small with the usual potentials, and 2 to 4% with semicore ones, which free the next s and p shells. With either they were about 4% too small at O, and 3% too large at H. In four cells of amorphous InGaZnO₄, semicore potentials raised In's by 10%, Ga's by 9% and Zn's by 4%. No value here is corrected for that. In five defects' cells with the usual potentials, a cutoff of 600 eV or four k-points moved an element's in r²SCAN by under 1% on average. No larger cell was tried, and no second code has repeated a film. Against seven measured couplings of Zn, Ga and O in crystalline oxides and hydroxides, r²SCAN's median miss was 20%, which misses our bar of 15%, LAK's 20% and HSE06's 18%. r²SCAN's were 20 to 26% too small at three Ga, 43% at the one Zn, and up to 17% too large at three O. With semicore potentials, which we tried afterwards, its median miss was 18%. We found none at In or H, or in a film. Sites with no such form, which can be most of them, give no value. Two sites that lead to one form count once, and a quantity is over those that have it in all its methods. The methods share their atoms, so they can agree on a difference that is only the sample's scatter."], "members": [{"member": "In:Ga:Zn = 1:0:2, cooled at 10 K/ps", "note": "Over 27 values, with a standard error of about 0.26. In 4, the form lies over another that a wider search found at its site. In 1, the form relaxes to another structure in HSE06. In 5, the form leaves a lasting rearrangement of the film.", "r²SCAN": 5.03, "LAK": 5.31, "HSE06": 5.07}, {"member": "In:Ga:Zn = 1:1:4, cooled at 10 K/ps", "note": "Over 23 values, with a standard error of about 0.20. In 12, the form leaves a lasting rearrangement of the film. In 1, the form lies over another that a wider search found at its site.", "r²SCAN": 5.12, "LAK": 5.36, "HSE06": 5.18}, {"member": "In:Ga:Zn = 0:1:2, cooled at 30 K/ps", "note": "Over 27 values, with a standard error of about 0.17. In 14, the form leaves a lasting rearrangement of the film. In 1, the form lies over another that a wider search found at its site.", "r²SCAN": 5.73, "LAK": 5.86, "HSE06": 5.82}], "agreement": {"margin": 0.37, "all methods": {"on_each_member's_sign": {"agree": 3, "disagree": 0}, "on_each_pair's_order": {"agree": 2, "disagree": 0, "too_close_to_tell": 1}}, "LAK against r²SCAN": {"on_each_member's_sign": {"agree": 3, "disagree": 0}, "on_each_pair's_order": {"agree": 2, "disagree": 0, "too_close_to_tell": 1}, "mean_difference": 0.217, "mean_absolute_difference_as_percent_of_the_mean_size": 4.1, "mean_absolute_difference_in_changes_between_members_as_percent_of_their_mean_size": 21.4}, "HSE06 against r²SCAN": {"on_each_member's_sign": {"agree": 3, "disagree": 0}, "on_each_pair's_order": {"agree": 2, "disagree": 0, "too_close_to_tell": 1}, "mean_difference": 0.0633, "mean_absolute_difference_as_percent_of_the_mean_size": 1.2, "mean_absolute_difference_in_changes_between_members_as_percent_of_their_mean_size": 7.1}}}, {"quantity": "the mean over a film of the size of ¹⁷O's C_Q at a hydroxyl's O at charge −1 (with two electrons trapped on metals), in MHz", "methods_and_checks": ["Plane-wave PAW DFT in VASP 6.6.1, with the potentials In_d, Ga_d_GW, Zn, O and H, at 450 eV, in a periodic amorphous cell of about 72 metal atoms, made self-consistent at the one k-point (¼, ¼, ¼). Each run begins with a rough one in PBEsol, which in a charged cell gives a BRMIX warning, as it starts from neutral atoms. Every run is a single point at a structure that r²SCAN relaxed in our DFT code, in a cell that a learned potential had quenched. A defect's structure is a minimum from a search about one site. It needn't be the lowest there, nor its charge the stable one. The cell has one defect for about 100 O, and a uniform background cancels any charge. Its O are matched to the perfect film's by the least movement, which also names any vacant site, and a distance from the defect is from the nearest of that site and its H. r²SCAN and LAK are meta-GGAs, and HSE06 is a screened hybrid. A quadrupole coupling, as NMR sees it, is C_Q = eQV_zz/h, where V_zz is the largest principal value in size of the electric field gradient at the nucleus, with the atoms at rest and no spin. η is that tensor's asymmetry, from 0 to 1, and near 1 the sign of C_Q means little. Q is 2.85783 for ²H, −25.58 for ¹⁷O, 772 for ¹¹⁵In, 107 for ⁷¹Ga and 122 for ⁶⁷Zn, in mb (Pyykkö, Mol. Phys. 116, 1328, 2018), the last good to 8%. The cores are frozen, so their polarisation is left out. The atoms described are any H, any hydroxyl's O, the nearest metal to any H on metal and, where electrons are trapped, the nearby metal or pair of metals whose spheres gain most s electrons in r²SCAN. Beside an H, those must also match the metals that hold the electrons in our DFT code. If that leaves no O or no metal, the most changed one is added, which is that within 4 Å whose 1s level the defect moves most, up or down. In, Ga and Zn count as bonded to O within 2.65, 2.35 and 2.5 Å, and to H within 2.45, 2.2 and 2.25, and H to O within 1.3. Against PySCF's r²SCAN with all electrons in 11 small molecules, the gradients at In, Ga and Zn were on average 10 to 12% too small with the usual potentials, and 2 to 4% with semicore ones, which free the next s and p shells. With either they were about 4% too small at O, and 3% too large at H. In four cells of amorphous InGaZnO₄, semicore potentials raised In's by 10%, Ga's by 9% and Zn's by 4%. No value here is corrected for that. In five defects' cells with the usual potentials, a cutoff of 600 eV or four k-points moved an element's in r²SCAN by under 1% on average. No larger cell was tried, and no second code has repeated a film. Against seven measured couplings of Zn, Ga and O in crystalline oxides and hydroxides, r²SCAN's median miss was 20%, which misses our bar of 15%, LAK's 20% and HSE06's 18%. r²SCAN's were 20 to 26% too small at three Ga, 43% at the one Zn, and up to 17% too large at three O. With semicore potentials, which we tried afterwards, its median miss was 18%. We found none at In or H, or in a film. Sites with no such form, which can be most of them, give no value. Two sites that lead to one form count once, and a quantity is over those that have it in all its methods. The methods share their atoms, so they can agree on a difference that is only the sample's scatter."], "members": [{"member": "In:Ga:Zn = 1:0:2, cooled at 10 K/ps", "note": "Over 29 values, with a standard error of about 0.22. In 24, the form is shallow in r²SCAN, and may ionise in a larger cell. In 7, the form lies over another that a wider search found at its site. In 29, the form is of a sort that in HSE06 is almost never as stable as charge +1, except in Ga-rich films with no In. In 17, the form leaves a lasting rearrangement of the film.", "r²SCAN": 5.53, "LAK": 5.83, "HSE06": 5.57}, {"member": "In:Ga:Zn = 1:1:4, cooled at 10 K/ps", "note": "Over 26 values, with a standard error of about 0.24. In 16, the form is shallow in r²SCAN, and may ionise in a larger cell. In 26, the form is of a sort that in HSE06 is almost never as stable as charge +1, except in Ga-rich films with no In. In 13, the form leaves a lasting rearrangement of the film. In 4, the form lies over another that a wider search found at its site. In 2, the form relaxes to another structure in HSE06.", "r²SCAN": 5.31, "LAK": 5.54, "HSE06": 5.39}, {"member": "In:Ga:Zn = 0:1:2, cooled at 30 K/ps", "note": "Over 32 values, with a standard error of about 0.22. In 32, the form is of a sort that in HSE06 is almost never as stable as charge +1, except in Ga-rich films with no In. In 17, the form leaves a lasting rearrangement of the film. In 10, the form lies over another that a wider search found at its site. In 7, the form is shallow in r²SCAN, and may ionise in a larger cell. In 1, the form relaxes to another structure in HSE06.", "r²SCAN": 5.71, "LAK": 5.83, "HSE06": 5.79}], "agreement": {"margin": 0.34, "all methods": {"on_each_member's_sign": {"agree": 3, "disagree": 0}, "on_each_pair's_order": {"agree": 0, "disagree": 0, "too_close_to_tell": 3}}, "LAK against r²SCAN": {"on_each_member's_sign": {"agree": 3, "disagree": 0}, "on_each_pair's_order": {"agree": 0, "disagree": 0, "too_close_to_tell": 3}, "mean_difference": 0.217, "mean_absolute_difference_as_percent_of_the_mean_size": 3.9, "mean_absolute_difference_in_changes_between_members_as_percent_of_their_mean_size": null}, "HSE06 against r²SCAN": {"on_each_member's_sign": {"agree": 3, "disagree": 0}, "on_each_pair's_order": {"agree": 1, "disagree": 0, "too_close_to_tell": 2}, "mean_difference": 0.0667, "mean_absolute_difference_as_percent_of_the_mean_size": 1.2, "mean_absolute_difference_in_changes_between_members_as_percent_of_their_mean_size": null}}}, {"quantity": "the mean over a film of the size of ¹⁷O's C_Q at the most changed O within 4 Å at charge −1, in MHz", "methods_and_checks": ["Plane-wave PAW DFT in VASP 6.6.1, with the potentials In_d, Ga_d_GW, Zn, O and H, at 450 eV, in a periodic amorphous cell of about 72 metal atoms, made self-consistent at the one k-point (¼, ¼, ¼). Each run begins with a rough one in PBEsol, which in a charged cell gives a BRMIX warning, as it starts from neutral atoms. Every run is a single point at a structure that r²SCAN relaxed in our DFT code, in a cell that a learned potential had quenched. A defect's structure is a minimum from a search about one site. It needn't be the lowest there, nor its charge the stable one. The cell has one defect for about 100 O, and a uniform background cancels any charge. Its O are matched to the perfect film's by the least movement, which also names any vacant site, and a distance from the defect is from the nearest of that site and its H. r²SCAN and LAK are meta-GGAs, and HSE06 is a screened hybrid. A quadrupole coupling, as NMR sees it, is C_Q = eQV_zz/h, where V_zz is the largest principal value in size of the electric field gradient at the nucleus, with the atoms at rest and no spin. η is that tensor's asymmetry, from 0 to 1, and near 1 the sign of C_Q means little. Q is 2.85783 for ²H, −25.58 for ¹⁷O, 772 for ¹¹⁵In, 107 for ⁷¹Ga and 122 for ⁶⁷Zn, in mb (Pyykkö, Mol. Phys. 116, 1328, 2018), the last good to 8%. The cores are frozen, so their polarisation is left out. The atoms described are any H, any hydroxyl's O, the nearest metal to any H on metal and, where electrons are trapped, the nearby metal or pair of metals whose spheres gain most s electrons in r²SCAN. Beside an H, those must also match the metals that hold the electrons in our DFT code. If that leaves no O or no metal, the most changed one is added, which is that within 4 Å whose 1s level the defect moves most, up or down. In, Ga and Zn count as bonded to O within 2.65, 2.35 and 2.5 Å, and to H within 2.45, 2.2 and 2.25, and H to O within 1.3. Against PySCF's r²SCAN with all electrons in 11 small molecules, the gradients at In, Ga and Zn were on average 10 to 12% too small with the usual potentials, and 2 to 4% with semicore ones, which free the next s and p shells. With either they were about 4% too small at O, and 3% too large at H. In four cells of amorphous InGaZnO₄, semicore potentials raised In's by 10%, Ga's by 9% and Zn's by 4%. No value here is corrected for that. In five defects' cells with the usual potentials, a cutoff of 600 eV or four k-points moved an element's in r²SCAN by under 1% on average. No larger cell was tried, and no second code has repeated a film. Against seven measured couplings of Zn, Ga and O in crystalline oxides and hydroxides, r²SCAN's median miss was 20%, which misses our bar of 15%, LAK's 20% and HSE06's 18%. r²SCAN's were 20 to 26% too small at three Ga, 43% at the one Zn, and up to 17% too large at three O. With semicore potentials, which we tried afterwards, its median miss was 18%. We found none at In or H, or in a film. Sites with no such form, which can be most of them, give no value. Two sites that lead to one form count once, and a quantity is over those that have it in all its methods. The methods share their atoms, so they can agree on a difference that is only the sample's scatter."], "members": [{"member": "In:Ga:Zn = 1:0:2, cooled at 10 K/ps", "note": "Over 28 values, with a standard error of about 0.25. In 8, the form leaves a lasting rearrangement of the film. In 28, the form is of a sort that usually isn't the lowest at this charge. In 2, the form is shallow in r²SCAN, and may ionise in a larger cell. In 2, the form relaxes to another structure in HSE06.", "r²SCAN": 3.01, "LAK": 2.84, "HSE06": 3.17}, {"member": "In:Ga:Zn = 1:1:4, cooled at 10 K/ps", "note": "Over 24 values, with a standard error of about 0.22. In 24, the form is of a sort that usually isn't the lowest at this charge. In 7, the form leaves a lasting rearrangement of the film."}, {"member": "In:Ga:Zn = 0:1:2, cooled at 30 K/ps", "note": "Over 29 values, with a standard error of about 0.28. In 29, the form is of a sort that usually isn't the lowest at this charge. In 13, the form leaves a lasting rearrangement of the film. In 1, the form lies over another that a wider search found at its site."}]}, {"quantity": "the mean over a film of the size of ⁶⁷Zn's C_Q at a metal with a share of the trapped electrons at charge −1 (with two electrons trapped on metals), in MHz", "methods_and_checks": ["Plane-wave PAW DFT in VASP 6.6.1, with the potentials In_d, Ga_d_GW, Zn, O and H, at 450 eV, in a periodic amorphous cell of about 72 metal atoms, made self-consistent at the one k-point (¼, ¼, ¼). Each run begins with a rough one in PBEsol, which in a charged cell gives a BRMIX warning, as it starts from neutral atoms. Every run is a single point at a structure that r²SCAN relaxed in our DFT code, in a cell that a learned potential had quenched. A defect's structure is a minimum from a search about one site. It needn't be the lowest there, nor its charge the stable one. The cell has one defect for about 100 O, and a uniform background cancels any charge. Its O are matched to the perfect film's by the least movement, which also names any vacant site, and a distance from the defect is from the nearest of that site and its H. r²SCAN and LAK are meta-GGAs, and HSE06 is a screened hybrid. A quadrupole coupling, as NMR sees it, is C_Q = eQV_zz/h, where V_zz is the largest principal value in size of the electric field gradient at the nucleus, with the atoms at rest and no spin. η is that tensor's asymmetry, from 0 to 1, and near 1 the sign of C_Q means little. Q is 2.85783 for ²H, −25.58 for ¹⁷O, 772 for ¹¹⁵In, 107 for ⁷¹Ga and 122 for ⁶⁷Zn, in mb (Pyykkö, Mol. Phys. 116, 1328, 2018), the last good to 8%. The cores are frozen, so their polarisation is left out. The atoms described are any H, any hydroxyl's O, the nearest metal to any H on metal and, where electrons are trapped, the nearby metal or pair of metals whose spheres gain most s electrons in r²SCAN. Beside an H, those must also match the metals that hold the electrons in our DFT code. If that leaves no O or no metal, the most changed one is added, which is that within 4 Å whose 1s level the defect moves most, up or down. In, Ga and Zn count as bonded to O within 2.65, 2.35 and 2.5 Å, and to H within 2.45, 2.2 and 2.25, and H to O within 1.3. Against PySCF's r²SCAN with all electrons in 11 small molecules, the gradients at In, Ga and Zn were on average 10 to 12% too small with the usual potentials, and 2 to 4% with semicore ones, which free the next s and p shells. With either they were about 4% too small at O, and 3% too large at H. In four cells of amorphous InGaZnO₄, semicore potentials raised In's by 10%, Ga's by 9% and Zn's by 4%. No value here is corrected for that. In five defects' cells with the usual potentials, a cutoff of 600 eV or four k-points moved an element's in r²SCAN by under 1% on average. No larger cell was tried, and no second code has repeated a film. Against seven measured couplings of Zn, Ga and O in crystalline oxides and hydroxides, r²SCAN's median miss was 20%, which misses our bar of 15%, LAK's 20% and HSE06's 18%. r²SCAN's were 20 to 26% too small at three Ga, 43% at the one Zn, and up to 17% too large at three O. With semicore potentials, which we tried afterwards, its median miss was 18%. We found none at In or H, or in a film. Sites with no such form, which can be most of them, give no value. Two sites that lead to one form count once, and a quantity is over those that have it in all its methods. The methods share their atoms, so they can agree on a difference that is only the sample's scatter."], "members": [{"member": "In:Ga:Zn = 1:0:2, cooled at 10 K/ps", "note": "Over 16 values, with a standard error of about 1.8. In 13, the form is shallow in r²SCAN, and may ionise in a larger cell. In 4, the form lies over another that a wider search found at its site. In 16, the form is of a sort that in HSE06 is almost never as stable as charge +1, except in Ga-rich films with no In. In 10, the form leaves a lasting rearrangement of the film.", "r²SCAN": 19.5, "LAK": 20.0, "HSE06": 20.2}, {"member": "In:Ga:Zn = 1:1:4, cooled at 10 K/ps", "note": "Over 15 values, with a standard error of about 1.5. In 10, the form is shallow in r²SCAN, and may ionise in a larger cell. In 15, the form is of a sort that in HSE06 is almost never as stable as charge +1, except in Ga-rich films with no In. In 9, the form leaves a lasting rearrangement of the film. In 2, the form lies over another that a wider search found at its site.", "r²SCAN": 17.4, "LAK": 18.0, "HSE06": 18.4}, {"member": "In:Ga:Zn = 0:1:2, cooled at 30 K/ps", "note": "Over 38 values, with a standard error of about 1.5. In 38, the form is of a sort that in HSE06 is almost never as stable as charge +1, except in Ga-rich films with no In. In 22, the form leaves a lasting rearrangement of the film. In 12, the form lies over another that a wider search found at its site. In 8, the form is shallow in r²SCAN, and may ionise in a larger cell.", "r²SCAN": 25.8, "LAK": 26.5, "HSE06": 27.1}], "agreement": {"margin": 2.5, "all methods": {"on_each_member's_sign": {"agree": 3, "disagree": 0}, "on_each_pair's_order": {"agree": 2, "disagree": 0, "too_close_to_tell": 1}}, "LAK against r²SCAN": {"on_each_member's_sign": {"agree": 3, "disagree": 0}, "on_each_pair's_order": {"agree": 2, "disagree": 0, "too_close_to_tell": 1}, "mean_difference": 0.6, "mean_absolute_difference_as_percent_of_the_mean_size": 2.9, "mean_absolute_difference_in_changes_between_members_as_percent_of_their_mean_size": 2.4}, "HSE06 against r²SCAN": {"on_each_member's_sign": {"agree": 3, "disagree": 0}, "on_each_pair's_order": {"agree": 2, "disagree": 0, "too_close_to_tell": 1}, "mean_difference": 1.0, "mean_absolute_difference_as_percent_of_the_mean_size": 4.8, "mean_absolute_difference_in_changes_between_members_as_percent_of_their_mean_size": 7.1}}}, {"quantity": "the mean over a film of the size of ⁶⁷Zn's C_Q at the most changed metal within 4 Å at charge +1, in MHz", "methods_and_checks": ["Plane-wave PAW DFT in VASP 6.6.1, with the potentials In_d, Ga_d_GW, Zn, O and H, at 450 eV, in a periodic amorphous cell of about 72 metal atoms, made self-consistent at the one k-point (¼, ¼, ¼). Each run begins with a rough one in PBEsol, which in a charged cell gives a BRMIX warning, as it starts from neutral atoms. Every run is a single point at a structure that r²SCAN relaxed in our DFT code, in a cell that a learned potential had quenched. A defect's structure is a minimum from a search about one site. It needn't be the lowest there, nor its charge the stable one. The cell has one defect for about 100 O, and a uniform background cancels any charge. Its O are matched to the perfect film's by the least movement, which also names any vacant site, and a distance from the defect is from the nearest of that site and its H. r²SCAN and LAK are meta-GGAs, and HSE06 is a screened hybrid. A quadrupole coupling, as NMR sees it, is C_Q = eQV_zz/h, where V_zz is the largest principal value in size of the electric field gradient at the nucleus, with the atoms at rest and no spin. η is that tensor's asymmetry, from 0 to 1, and near 1 the sign of C_Q means little. Q is 2.85783 for ²H, −25.58 for ¹⁷O, 772 for ¹¹⁵In, 107 for ⁷¹Ga and 122 for ⁶⁷Zn, in mb (Pyykkö, Mol. Phys. 116, 1328, 2018), the last good to 8%. The cores are frozen, so their polarisation is left out. The atoms described are any H, any hydroxyl's O, the nearest metal to any H on metal and, where electrons are trapped, the nearby metal or pair of metals whose spheres gain most s electrons in r²SCAN. Beside an H, those must also match the metals that hold the electrons in our DFT code. If that leaves no O or no metal, the most changed one is added, which is that within 4 Å whose 1s level the defect moves most, up or down. In, Ga and Zn count as bonded to O within 2.65, 2.35 and 2.5 Å, and to H within 2.45, 2.2 and 2.25, and H to O within 1.3. Against PySCF's r²SCAN with all electrons in 11 small molecules, the gradients at In, Ga and Zn were on average 10 to 12% too small with the usual potentials, and 2 to 4% with semicore ones, which free the next s and p shells. With either they were about 4% too small at O, and 3% too large at H. In four cells of amorphous InGaZnO₄, semicore potentials raised In's by 10%, Ga's by 9% and Zn's by 4%. No value here is corrected for that. In five defects' cells with the usual potentials, a cutoff of 600 eV or four k-points moved an element's in r²SCAN by under 1% on average. No larger cell was tried, and no second code has repeated a film. Against seven measured couplings of Zn, Ga and O in crystalline oxides and hydroxides, r²SCAN's median miss was 20%, which misses our bar of 15%, LAK's 20% and HSE06's 18%. r²SCAN's were 20 to 26% too small at three Ga, 43% at the one Zn, and up to 17% too large at three O. With semicore potentials, which we tried afterwards, its median miss was 18%. We found none at In or H, or in a film. Sites with no such form, which can be most of them, give no value. Two sites that lead to one form count once, and a quantity is over those that have it in all its methods. The methods share their atoms, so they can agree on a difference that is only the sample's scatter."], "members": [{"member": "In:Ga:Zn = 1:0:2, cooled at 10 K/ps", "note": "Over 21 values, with a standard error of about 2.2. In 3, the form lies over another that a wider search found at its site. In 1, the form relaxes to another structure in HSE06. In 3, the form leaves a lasting rearrangement of the film.", "r²SCAN": 23.2, "LAK": 23.6}, {"member": "In:Ga:Zn = 1:1:4, cooled at 10 K/ps", "note": "Over 14 values, with a standard error of about 3.8. In 6, the form leaves a lasting rearrangement of the film. In 1, the form lies over another that a wider search found at its site.", "LAK": 24.8, "HSE06": 25.0}, {"member": "In:Ga:Zn = 0:1:2, cooled at 30 K/ps", "note": "Over 17 values, with a standard error of about 2.4. In 8, the form leaves a lasting rearrangement of the film.", "r²SCAN": 25.0, "LAK": 25.4, "HSE06": 25.7}]}, {"quantity": "the mean over a film of the size of ⁶⁷Zn's C_Q at the nearest metal to an H on metal at charge −1, in MHz", "methods_and_checks": ["Plane-wave PAW DFT in VASP 6.6.1, with the potentials In_d, Ga_d_GW, Zn, O and H, at 450 eV, in a periodic amorphous cell of about 72 metal atoms, made self-consistent at the one k-point (¼, ¼, ¼). Each run begins with a rough one in PBEsol, which in a charged cell gives a BRMIX warning, as it starts from neutral atoms. Every run is a single point at a structure that r²SCAN relaxed in our DFT code, in a cell that a learned potential had quenched. A defect's structure is a minimum from a search about one site. It needn't be the lowest there, nor its charge the stable one. The cell has one defect for about 100 O, and a uniform background cancels any charge. Its O are matched to the perfect film's by the least movement, which also names any vacant site, and a distance from the defect is from the nearest of that site and its H. r²SCAN and LAK are meta-GGAs, and HSE06 is a screened hybrid. A quadrupole coupling, as NMR sees it, is C_Q = eQV_zz/h, where V_zz is the largest principal value in size of the electric field gradient at the nucleus, with the atoms at rest and no spin. η is that tensor's asymmetry, from 0 to 1, and near 1 the sign of C_Q means little. Q is 2.85783 for ²H, −25.58 for ¹⁷O, 772 for ¹¹⁵In, 107 for ⁷¹Ga and 122 for ⁶⁷Zn, in mb (Pyykkö, Mol. Phys. 116, 1328, 2018), the last good to 8%. The cores are frozen, so their polarisation is left out. The atoms described are any H, any hydroxyl's O, the nearest metal to any H on metal and, where electrons are trapped, the nearby metal or pair of metals whose spheres gain most s electrons in r²SCAN. Beside an H, those must also match the metals that hold the electrons in our DFT code. If that leaves no O or no metal, the most changed one is added, which is that within 4 Å whose 1s level the defect moves most, up or down. In, Ga and Zn count as bonded to O within 2.65, 2.35 and 2.5 Å, and to H within 2.45, 2.2 and 2.25, and H to O within 1.3. Against PySCF's r²SCAN with all electrons in 11 small molecules, the gradients at In, Ga and Zn were on average 10 to 12% too small with the usual potentials, and 2 to 4% with semicore ones, which free the next s and p shells. With either they were about 4% too small at O, and 3% too large at H. In four cells of amorphous InGaZnO₄, semicore potentials raised In's by 10%, Ga's by 9% and Zn's by 4%. No value here is corrected for that. In five defects' cells with the usual potentials, a cutoff of 600 eV or four k-points moved an element's in r²SCAN by under 1% on average. No larger cell was tried, and no second code has repeated a film. Against seven measured couplings of Zn, Ga and O in crystalline oxides and hydroxides, r²SCAN's median miss was 20%, which misses our bar of 15%, LAK's 20% and HSE06's 18%. r²SCAN's were 20 to 26% too small at three Ga, 43% at the one Zn, and up to 17% too large at three O. With semicore potentials, which we tried afterwards, its median miss was 18%. We found none at In or H, or in a film. Sites with no such form, which can be most of them, give no value. Two sites that lead to one form count once, and a quantity is over those that have it in all its methods. The methods share their atoms, so they can agree on a difference that is only the sample's scatter."], "members": [{"member": "In:Ga:Zn = 1:0:2, cooled at 10 K/ps", "note": "Over 24 values, with a standard error of about 1.4. In 8, the form leaves a lasting rearrangement of the film. In 24, the form is of a sort that usually isn't the lowest at this charge. In 2, the form is shallow in r²SCAN, and may ionise in a larger cell. In 2, the form relaxes to another structure in HSE06.", "r²SCAN": 18.8, "LAK": 19.2, "HSE06": 19.4}, {"member": "In:Ga:Zn = 1:1:4, cooled at 10 K/ps", "note": "Over 17 values, with a standard error of about 2.0. In 17, the form is of a sort that usually isn't the lowest at this charge. In 4, the form leaves a lasting rearrangement of the film.", "r²SCAN": 19.6, "LAK": 20.0, "HSE06": 20.3}, {"member": "In:Ga:Zn = 0:1:2, cooled at 30 K/ps", "note": "Over 22 values, with a standard error of about 1.5. In 22, the form is of a sort that usually isn't the lowest at this charge. In 10, the form leaves a lasting rearrangement of the film. In 1, the form lies over another that a wider search found at its site."}]}, {"quantity": "the mean over a film of the size of ⁷¹Ga's C_Q at a metal with a share of the trapped electrons at charge −1 (with two electrons trapped on metals), in MHz", "methods_and_checks": ["Plane-wave PAW DFT in VASP 6.6.1, with the potentials In_d, Ga_d_GW, Zn, O and H, at 450 eV, in a periodic amorphous cell of about 72 metal atoms, made self-consistent at the one k-point (¼, ¼, ¼). Each run begins with a rough one in PBEsol, which in a charged cell gives a BRMIX warning, as it starts from neutral atoms. Every run is a single point at a structure that r²SCAN relaxed in our DFT code, in a cell that a learned potential had quenched. A defect's structure is a minimum from a search about one site. It needn't be the lowest there, nor its charge the stable one. The cell has one defect for about 100 O, and a uniform background cancels any charge. Its O are matched to the perfect film's by the least movement, which also names any vacant site, and a distance from the defect is from the nearest of that site and its H. r²SCAN and LAK are meta-GGAs, and HSE06 is a screened hybrid. A quadrupole coupling, as NMR sees it, is C_Q = eQV_zz/h, where V_zz is the largest principal value in size of the electric field gradient at the nucleus, with the atoms at rest and no spin. η is that tensor's asymmetry, from 0 to 1, and near 1 the sign of C_Q means little. Q is 2.85783 for ²H, −25.58 for ¹⁷O, 772 for ¹¹⁵In, 107 for ⁷¹Ga and 122 for ⁶⁷Zn, in mb (Pyykkö, Mol. Phys. 116, 1328, 2018), the last good to 8%. The cores are frozen, so their polarisation is left out. The atoms described are any H, any hydroxyl's O, the nearest metal to any H on metal and, where electrons are trapped, the nearby metal or pair of metals whose spheres gain most s electrons in r²SCAN. Beside an H, those must also match the metals that hold the electrons in our DFT code. If that leaves no O or no metal, the most changed one is added, which is that within 4 Å whose 1s level the defect moves most, up or down. In, Ga and Zn count as bonded to O within 2.65, 2.35 and 2.5 Å, and to H within 2.45, 2.2 and 2.25, and H to O within 1.3. Against PySCF's r²SCAN with all electrons in 11 small molecules, the gradients at In, Ga and Zn were on average 10 to 12% too small with the usual potentials, and 2 to 4% with semicore ones, which free the next s and p shells. With either they were about 4% too small at O, and 3% too large at H. In four cells of amorphous InGaZnO₄, semicore potentials raised In's by 10%, Ga's by 9% and Zn's by 4%. No value here is corrected for that. In five defects' cells with the usual potentials, a cutoff of 600 eV or four k-points moved an element's in r²SCAN by under 1% on average. No larger cell was tried, and no second code has repeated a film. Against seven measured couplings of Zn, Ga and O in crystalline oxides and hydroxides, r²SCAN's median miss was 20%, which misses our bar of 15%, LAK's 20% and HSE06's 18%. r²SCAN's were 20 to 26% too small at three Ga, 43% at the one Zn, and up to 17% too large at three O. With semicore potentials, which we tried afterwards, its median miss was 18%. We found none at In or H, or in a film. Sites with no such form, which can be most of them, give no value. Two sites that lead to one form count once, and a quantity is over those that have it in all its methods. The methods share their atoms, so they can agree on a difference that is only the sample's scatter."], "members": [{"member": "In:Ga:Zn = 1:1:4, cooled at 10 K/ps", "note": "Over 5 values, with a standard error of about 4.5. In 4, the form is shallow in r²SCAN, and may ionise in a larger cell. In 5, the form is of a sort that in HSE06 is almost never as stable as charge +1, except in Ga-rich films with no In. In 2, the form leaves a lasting rearrangement of the film. In 1, the form lies over another that a wider search found at its site. In 1, the form relaxes to another structure in HSE06.", "r²SCAN": 22.5, "LAK": 23.5, "HSE06": 24.2}, {"member": "In:Ga:Zn = 0:1:2, cooled at 30 K/ps", "note": "Over 18 values, with a standard error of about 1.2. In 18, the form is of a sort that in HSE06 is almost never as stable as charge +1, except in Ga-rich films with no In. In 11, the form leaves a lasting rearrangement of the film. In 3, the form is shallow in r²SCAN, and may ionise in a larger cell. In 4, the form lies over another that a wider search found at its site. In 2, the form relaxes to another structure in HSE06.", "r²SCAN": 21.3, "LAK": 22.5, "HSE06": 22.7}], "agreement": {"margin": 6.3, "all methods": {"on_each_member's_sign": {"agree": 2, "disagree": 0}, "on_each_pair's_order": {"agree": 0, "disagree": 0, "too_close_to_tell": 1}}, "LAK against r²SCAN": {"on_each_member's_sign": {"agree": 2, "disagree": 0}, "on_each_pair's_order": {"agree": 0, "disagree": 0, "too_close_to_tell": 1}, "mean_difference": 1.1, "mean_absolute_difference_as_percent_of_the_mean_size": 5.0, "mean_absolute_difference_in_changes_between_members_as_percent_of_their_mean_size": null}, "HSE06 against r²SCAN": {"on_each_member's_sign": {"agree": 2, "disagree": 0}, "on_each_pair's_order": {"agree": 0, "disagree": 0, "too_close_to_tell": 1}, "mean_difference": 1.55, "mean_absolute_difference_as_percent_of_the_mean_size": 7.1, "mean_absolute_difference_in_changes_between_members_as_percent_of_their_mean_size": null}}}, {"quantity": "the mean over a film of the size of ⁷¹Ga's C_Q at the most changed metal within 4 Å at charge +1, in MHz", "methods_and_checks": ["Plane-wave PAW DFT in VASP 6.6.1, with the potentials In_d, Ga_d_GW, Zn, O and H, at 450 eV, in a periodic amorphous cell of about 72 metal atoms, made self-consistent at the one k-point (¼, ¼, ¼). Each run begins with a rough one in PBEsol, which in a charged cell gives a BRMIX warning, as it starts from neutral atoms. Every run is a single point at a structure that r²SCAN relaxed in our DFT code, in a cell that a learned potential had quenched. A defect's structure is a minimum from a search about one site. It needn't be the lowest there, nor its charge the stable one. The cell has one defect for about 100 O, and a uniform background cancels any charge. Its O are matched to the perfect film's by the least movement, which also names any vacant site, and a distance from the defect is from the nearest of that site and its H. r²SCAN and LAK are meta-GGAs, and HSE06 is a screened hybrid. A quadrupole coupling, as NMR sees it, is C_Q = eQV_zz/h, where V_zz is the largest principal value in size of the electric field gradient at the nucleus, with the atoms at rest and no spin. η is that tensor's asymmetry, from 0 to 1, and near 1 the sign of C_Q means little. Q is 2.85783 for ²H, −25.58 for ¹⁷O, 772 for ¹¹⁵In, 107 for ⁷¹Ga and 122 for ⁶⁷Zn, in mb (Pyykkö, Mol. Phys. 116, 1328, 2018), the last good to 8%. The cores are frozen, so their polarisation is left out. The atoms described are any H, any hydroxyl's O, the nearest metal to any H on metal and, where electrons are trapped, the nearby metal or pair of metals whose spheres gain most s electrons in r²SCAN. Beside an H, those must also match the metals that hold the electrons in our DFT code. If that leaves no O or no metal, the most changed one is added, which is that within 4 Å whose 1s level the defect moves most, up or down. In, Ga and Zn count as bonded to O within 2.65, 2.35 and 2.5 Å, and to H within 2.45, 2.2 and 2.25, and H to O within 1.3. Against PySCF's r²SCAN with all electrons in 11 small molecules, the gradients at In, Ga and Zn were on average 10 to 12% too small with the usual potentials, and 2 to 4% with semicore ones, which free the next s and p shells. With either they were about 4% too small at O, and 3% too large at H. In four cells of amorphous InGaZnO₄, semicore potentials raised In's by 10%, Ga's by 9% and Zn's by 4%. No value here is corrected for that. In five defects' cells with the usual potentials, a cutoff of 600 eV or four k-points moved an element's in r²SCAN by under 1% on average. No larger cell was tried, and no second code has repeated a film. Against seven measured couplings of Zn, Ga and O in crystalline oxides and hydroxides, r²SCAN's median miss was 20%, which misses our bar of 15%, LAK's 20% and HSE06's 18%. r²SCAN's were 20 to 26% too small at three Ga, 43% at the one Zn, and up to 17% too large at three O. With semicore potentials, which we tried afterwards, its median miss was 18%. We found none at In or H, or in a film. Sites with no such form, which can be most of them, give no value. Two sites that lead to one form count once, and a quantity is over those that have it in all its methods. The methods share their atoms, so they can agree on a difference that is only the sample's scatter."], "members": [{"member": "In:Ga:Zn = 1:1:4, cooled at 10 K/ps", "note": "Over 4 values, with a standard error of about 3.2. In 1, the form leaves a lasting rearrangement of the film.", "r²SCAN": 14.7, "LAK": 15.0, "HSE06": 15.4}, {"member": "In:Ga:Zn = 0:1:2, cooled at 30 K/ps", "note": "Over 10 values, with a standard error of about 2.7. In 6, the form leaves a lasting rearrangement of the film. In 1, the form lies over another that a wider search found at its site.", "r²SCAN": 16.1, "LAK": 16.2, "HSE06": 16.7}], "agreement": {"margin": 4.5, "all methods": {"on_each_member's_sign": {"agree": 2, "disagree": 0}, "on_each_pair's_order": {"agree": 0, "disagree": 0, "too_close_to_tell": 1}}, "LAK against r²SCAN": {"on_each_member's_sign": {"agree": 2, "disagree": 0}, "on_each_pair's_order": {"agree": 0, "disagree": 0, "too_close_to_tell": 1}, "mean_difference": 0.2, "mean_absolute_difference_as_percent_of_the_mean_size": 1.3, "mean_absolute_difference_in_changes_between_members_as_percent_of_their_mean_size": null}, "HSE06 against r²SCAN": {"on_each_member's_sign": {"agree": 2, "disagree": 0}, "on_each_pair's_order": {"agree": 0, "disagree": 0, "too_close_to_tell": 1}, "mean_difference": 0.65, "mean_absolute_difference_as_percent_of_the_mean_size": 4.2, "mean_absolute_difference_in_changes_between_members_as_percent_of_their_mean_size": null}}}, {"quantity": "the mean over a film of the size of ⁷¹Ga's C_Q at the nearest metal to an H on metal at charge −1, in MHz", "methods_and_checks": ["Plane-wave PAW DFT in VASP 6.6.1, with the potentials In_d, Ga_d_GW, Zn, O and H, at 450 eV, in a periodic amorphous cell of about 72 metal atoms, made self-consistent at the one k-point (¼, ¼, ¼). Each run begins with a rough one in PBEsol, which in a charged cell gives a BRMIX warning, as it starts from neutral atoms. Every run is a single point at a structure that r²SCAN relaxed in our DFT code, in a cell that a learned potential had quenched. A defect's structure is a minimum from a search about one site. It needn't be the lowest there, nor its charge the stable one. The cell has one defect for about 100 O, and a uniform background cancels any charge. Its O are matched to the perfect film's by the least movement, which also names any vacant site, and a distance from the defect is from the nearest of that site and its H. r²SCAN and LAK are meta-GGAs, and HSE06 is a screened hybrid. A quadrupole coupling, as NMR sees it, is C_Q = eQV_zz/h, where V_zz is the largest principal value in size of the electric field gradient at the nucleus, with the atoms at rest and no spin. η is that tensor's asymmetry, from 0 to 1, and near 1 the sign of C_Q means little. Q is 2.85783 for ²H, −25.58 for ¹⁷O, 772 for ¹¹⁵In, 107 for ⁷¹Ga and 122 for ⁶⁷Zn, in mb (Pyykkö, Mol. Phys. 116, 1328, 2018), the last good to 8%. The cores are frozen, so their polarisation is left out. The atoms described are any H, any hydroxyl's O, the nearest metal to any H on metal and, where electrons are trapped, the nearby metal or pair of metals whose spheres gain most s electrons in r²SCAN. Beside an H, those must also match the metals that hold the electrons in our DFT code. If that leaves no O or no metal, the most changed one is added, which is that within 4 Å whose 1s level the defect moves most, up or down. In, Ga and Zn count as bonded to O within 2.65, 2.35 and 2.5 Å, and to H within 2.45, 2.2 and 2.25, and H to O within 1.3. Against PySCF's r²SCAN with all electrons in 11 small molecules, the gradients at In, Ga and Zn were on average 10 to 12% too small with the usual potentials, and 2 to 4% with semicore ones, which free the next s and p shells. With either they were about 4% too small at O, and 3% too large at H. In four cells of amorphous InGaZnO₄, semicore potentials raised In's by 10%, Ga's by 9% and Zn's by 4%. No value here is corrected for that. In five defects' cells with the usual potentials, a cutoff of 600 eV or four k-points moved an element's in r²SCAN by under 1% on average. No larger cell was tried, and no second code has repeated a film. Against seven measured couplings of Zn, Ga and O in crystalline oxides and hydroxides, r²SCAN's median miss was 20%, which misses our bar of 15%, LAK's 20% and HSE06's 18%. r²SCAN's were 20 to 26% too small at three Ga, 43% at the one Zn, and up to 17% too large at three O. With semicore potentials, which we tried afterwards, its median miss was 18%. We found none at In or H, or in a film. Sites with no such form, which can be most of them, give no value. Two sites that lead to one form count once, and a quantity is over those that have it in all its methods. The methods share their atoms, so they can agree on a difference that is only the sample's scatter."], "members": [{"member": "In:Ga:Zn = 1:1:4, cooled at 10 K/ps", "note": "Over 4 values, with a standard error of about 1.9. In 2, the form leaves a lasting rearrangement of the film. In 4, the form is of a sort that usually isn't the lowest at this charge."}, {"member": "In:Ga:Zn = 0:1:2, cooled at 30 K/ps", "note": "Over 7 values, with a standard error of about 3.9. In 7, the form is of a sort that usually isn't the lowest at this charge. In 3, the form leaves a lasting rearrangement of the film.", "r²SCAN": 22.1, "LAK": 22.2, "HSE06": 22.8}]}]}